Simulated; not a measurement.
{"formula": "Sc10Ga3Te3", "space_group": "P-62m", "property": "electric field gradients and quadrupole couplings", "method": {"name": "r²SCAN", "program": "dft", "known_error": "In our tests on 74 crystals, none a known magnet or with a U, 83 quadrupole couplings lay typically 10% from the measured ones, but small ones can be far off, and in four salts with nearly degenerate d orbitals Fe's Mössbauer splittings were mostly 1.6 to 3 times too large."}, "notes": ["The gradients are for atoms at rest. Vzz is the tensor's principal value of largest size. A coupling is the size of eQVzz/h, for the isotope's tabulated quadrupole moment Q (Stone, IAEA, INDC(NDS)-0833, 2021). A site's number counts its element's sites in the structure's order.", "Spin–orbit coupling is left out, which can move the gradients at and beside Te. In our tests it moved some heavy elements' by next to nothing, and Bi's in Bi₂Se₃ by over half.", "The gradients are those of the magnetic state, whose order, uneven filling of the orbitals or slight distortion can give a site a gradient or an asymmetry that the structure's symmetry forbids. Where it makes a site's atoms differ, the largest is given. An NQR line leaves out the hyperfine field of that order, which would split it."], "caution": "Some of these results are doubtful; see the notes after them.", "values": {"sites": {"Sc1": {"Vzz_1e21_V_per_m2": -4.07, "asymmetry": 0.94, "isotope": "45Sc", "quadrupole_coupling_size_MHz": 21.6, "highest_NQR_line_MHz": 4.2}, "Sc2": {"Vzz_1e21_V_per_m2": 0.33, "asymmetry": 0.59, "isotope": "45Sc", "quadrupole_coupling_size_MHz": 1.76, "highest_NQR_line_MHz": 0.363}, "Sc3": {"Vzz_1e21_V_per_m2": 0.08, "asymmetry": 0.0, "isotope": "45Sc", "quadrupole_coupling_size_MHz": 0.423, "highest_NQR_line_MHz": 0.091}, "Ga": {"Vzz_1e21_V_per_m2": 5.79, "asymmetry": 0.39, "Vzz_axis": "along c", "isotope": "69Ga", "quadrupole_coupling_size_MHz": 23.9, "highest_NQR_line_MHz": 12.3}, "Te": {"Vzz_1e21_V_per_m2": 5.44, "asymmetry": 0.49}}}, "structure": {"cell": {"a": 8.238, "c": 5.899}, "sites": [["Sc", "3f", 0.2395, 0, 0], ["Sc", "3g", 0.7592, 0, 0.5], ["Sc", "4h", "1/3", "2/3", 0.2405], ["Ga", "3f", 0.6126, 0, 0], ["Te", "3g", 0.393, 0, 0.5]], "relaxed_in": "r²SCAN", "starting_structure": "a calculated one from the Alexandria database"}, "ground_state": {"method": "r²SCAN", "program": "dft", "energy_above_hull_meV_per_atom": 25, "magnetic_order": "antiferromagnetic"}, "notes_on_the_results": {"notes": ["By Löwdin's projections, Ga's p orbital along the axis of Vzz holds 0.94 electrons, and the two across it 1.05 each on average. These counts move charge from anions to cations, so they compare only between sites with like neighbours, and to about 0.03 electron. In our tests an imbalance of under 0.2 electron followed the gradient poorly.", "At Sc1, Sc2, Sc3 and Te, a coarser mesh of k-points may change the gradient by up to a quarter, or by 0.04 × 10²¹ V/m² where it is small.", "Where the asymmetry is near 1, Vzz's sign and axis say little.", "The remaining notes are on the crystal's structure and ground state.", "DFT often gives a metal weak moments that the real one lacks, so this one's may not be real."]}, "run_times": {"this_property": ["r²SCAN single point with electric field gradients, 2 runs (16 atoms, spin-polarised): 79 s (324 k-points) and 2.6 min (704 k-points) on 16 vCPUs (AMD EPYC).", "r²SCAN single point (16 atoms, 324 k-points, spin-polarised): 97 s on 16 vCPUs (AMD EPYC).", "Together these used 89 vCPU-minutes."]}}